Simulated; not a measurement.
{"formula": "YMg12", "space_group": "I4/mmm", "property": "relaxed structure and formation energy", "method": {"name": "r²SCAN", "program": "dft", "known_error": "On alloys and other crystals with few anions or none in our tests, it missed measured formation enthalpies by 0.05 eV per atom and volumes by 1.5% on average. Its competing phases and elements may have used any of our builds. Put on one zero, their energies agreed within 0.13 meV per atom in nine of ten, but about one magnetic run in fifty ended in another state."}, "notes": ["A learned potential took the relaxation's first steps, and DFT finished it. No distortion of lower symmetry was looked for, except any that an order of spins or orbitals brings, so the crystal may be unstable against one.", "The hull is built from a list of measured and predicted phases of these elements, in the same method. Most of those were relaxed by a learned potential and then loosely by DFT, which in a few left the potential's cell as it was.", "In our tests the cohesive energies of 22 transition metals missed by 0.4 eV per atom on average, and a compound carries its elements' errors in proportion.", "The states at the Fermi level are averaged over about 0.1 eV.", "A label such as Mg1 counts that element's sites, in the structure's order.", "The formation energy is relative to hcp Y (ferromagnetic in r²SCAN, unlike the real metal; the moments lower that metal by about 40 meV per Y atom) and hcp Mg.", "Our list of phases has no other structure of this formula, so none was compared."], "values": {"formation_energy_eV_per_atom": -0.025, "energy_above_hull_meV_per_atom": 7, "cohesive_energy_eV_per_atom": 1.92, "band_gap_eV": 0.0, "states_at_fermi_level_per_eV_per_atom": 0.38, "unenhanced_sommerfeld_coefficient_mJ_per_K2_per_mol_of_atoms": 0.89, "density_g_per_cm3": 2.06, "volume_Å3_per_atom": 23.57, "magnetic_order": "none", "dimensions_of_bonding": 3, "is_polar": false, "nearest_neighbours_Å": {"Mg–Mg": 2.93, "Y–Mg": 3.59}, "neighbours": {"Y": "20 Mg (4 at 3.59, 8 at 3.64 and 8 at 3.90 Å)", "Mg1": "10 Mg (2 at 2.93, 4 at 2.97 and 4 at 3.12 Å) and 2 Y at 3.90 Å [icosahedron]", "Mg2": "13 Mg at 3.04 to 3.64 Å and 1 Y at 3.59 Å", "Mg3": "10 Mg at 2.97 to 3.32 Å and 2 Y at 3.64 Å [distorted icosahedron]"}, "lowest_mixture_of_other_formulas": [{"formula": "Mg", "share_of_atoms": 0.654}, {"formula": "Y2Mg7", "space_group": "Cmcm", "share_of_atoms": 0.346, "formation_energy_eV_per_atom": -0.092, "structure_is_by_analogy": true}], "energy_above_that_mixture_meV_per_atom": 7}, "structure": {"cell": {"a": 10.218, "c": 5.869}, "sites": [["Y", "2a", 0, 0, 0], ["Mg", "8f", 0.25, 0.25, 0.25], ["Mg", "8i", 0.3511, 0, 0], ["Mg", "8j", 0.2892, 0.5, 0]], "relaxed_in": "r²SCAN", "before_relaxation": {"source": "a calculated one from the Alexandria database", "space_group": "I4/mmm", "cell": {"a": 10.184, "c": 5.974}, "sites": [["Y", "2a", 0, 0, 0], ["Mg", "8f", 0.25, 0.25, 0.25], ["Mg", "8i", 0.3499, 0, 0], ["Mg", "8j", 0.2887, 0.5, 0]]}}, "notes_on_the_results": {"notes": ["The relaxed crystal is itself among the listed phases, one built by analogy with a form of CeMg₁₂.", "No lower state came from starting with parallel or opposed spins."]}, "run_times": {"relaxation_and_ground_state": ["The learned potential PET-MAD, first guess at the structure, which DFT may not use (13 atoms): 15 s on 4 vCPUs (AMD EPYC).", "r²SCAN single point, 7 runs (13 atoms): from 9 s (108 k-points, light settings) to 22 s (32 k-points, spin-polarised) on 4 vCPUs (AMD EPYC), summing to 93 s.", "r²SCAN single point, 3 runs (26 atoms, spin-polarised, light settings): from 10 s (54 k-points) to 18 s (108 k-points) on 16 vCPUs (AMD EPYC), summing to 43 s.", "r²SCAN relaxation (13 atoms, 160 k-points, 4 steps): 8 s on 16 vCPUs (AMD EPYC).", "r²SCAN single point with band energies (13 atoms, 160 k-points, bands at 84 k-points): 10 s on 16 vCPUs (AMD EPYC).", "Together these used 23 vCPU-minutes."]}}